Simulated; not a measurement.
{"formula": "Li2ZnSnS4", "space_group": "Pc", "property": "phonon spectrum", "method": {"name": "harmonic phonons by finite displacements in r²SCAN", "program": "The DFT code for the forces and phonopy 4.13 for the dynamical matrices, with our own scripts for the force constants, their interpolation and the sums", "known_error": "In our tests of r²SCAN on insulators without moments, the highest optical frequency at Γ, without any longitudinal shift, was typically 1.3% from the measured one (91 crystals) and the entropy at 298 K 1.2% (62), with nine in ten within about 6 and 4%, but one soft polar mode was 30% too low. Those tests had phonopy's usual interpolation, and not this one, which hasn't been tested against measurement. It's least sure for the softest sound waves, which it can make too stiff or too soft, and so for the displacements, above all in layers, chains or molecules."}, "notes": ["The force constants are from frozen waves at 8 distinct wavevectors, on a superlattice that is at least 12 Å across.", "The LO–TO splitting is from Born charges and ε∞ found by perturbation theory with r²SCAN.", "The optical frequencies at Γ are without the shift of the longitudinal modes.", "The sums over the modes are given whether or not the crystal survives to each temperature, and leave out anharmonicity and thermal expansion.", "An instability between the calculated wavevectors could be missed, as could a weak one to a uniform strain.", "The Debye temperature is that of a Debye spectrum with the same mean frequency, and can lie far from the usual one, which rests on the sound waves.", "Wavevectors q are in the reciprocal axes of the conventional cell.", "The values leave out spin–orbit coupling.", "The remaining notes are on the crystal's structure and ground state.", "The gap in r²SCAN is typically 20 to 30% too narrow, by our tests."], "structure": {"cell": {"a": 6.393, "b": 6.734, "c": 10.211, "beta": 128.72}, "sites": [["Li", "2a", 0, 0.1633, 0], ["Li", "2a", 0.253, 0.3346, 0.7535], ["Zn", "2a", 0.7475, 0.3263, 0.2506], ["Sn", "2a", 0.4989, 0.1724, 0.5024], ["S", "2a", 0.116, 0.1799, 0.4964], ["S", "2a", 0.3832, 0.3271, 0.2529], ["S", "2a", 0.6262, 0.1657, 0.0087], ["S", "2a", 0.866, 0.3446, 0.7487]], "relaxed_in": "r²SCAN", "starting_structure": "a calculated one from the Materials Project"}, "values": {"has_imaginary_modes": false, "highest_frequency_cm-1": 421, "optical_frequencies_at_gamma_cm-1": [65, 67, 72, 82, 101, 105, 106, 118, 120, 126, 131, 141, 142, 152, 162, 174, 193, 244, 255, 256, 259, 264, 275, 277, 290, 330, 332, 337, 339, 341, 343, 343, 345, 349, 351, 352, 354, 354, 358, 359, 367, 368, 369, 374, 390], "highest_longitudinal_frequency_at_gamma_cm-1": 421, "frequencies_at_zone_boundary_cm-1": {"q = (0, 0, 1/2)": [49, 49, 51, 51, 72, 72, 102, 102, 110, 110, 114, 114, 132, 132, 148, 148, 156, 156, 174, 174, 242, 242, 260, 260, 266, 266, 288, 288, 328, 328, 338, 338, 341, 341, 347, 347, 351, 351, 356, 356, 360, 360, 364, 364, 367, 367, 410, 410], "q = (0, 1/2, 0)": [51, 53, 55, 56, 64, 69, 96, 97, 100, 103, 110, 112, 122, 129, 140, 142, 150, 152, 181, 183, 248, 248, 261, 266, 271, 274, 284, 287, 327, 331, 337, 339, 342, 342, 345, 346, 349, 349, 354, 356, 359, 359, 365, 366, 368, 377, 400, 407], "q = (1/2, 0, 1/2)": [51, 51, 53, 53, 78, 78, 88, 88, 95, 95, 97, 97, 128, 128, 131, 131, 152, 152, 197, 197, 250, 250, 267, 267, 274, 274, 284, 284, 333, 333, 338, 338, 345, 345, 346, 346, 351, 351, 356, 356, 359, 359, 369, 369, 381, 381, 398, 398], "q = (0, 1/2, 1/2)": [57, 57, 59, 59, 83, 83, 99, 99, 103, 103, 112, 112, 133, 133, 144, 144, 152, 152, 171, 171, 243, 243, 263, 263, 268, 268, 288, 288, 325, 325, 339, 339, 340, 340, 344, 344, 349, 349, 353, 353, 359, 359, 370, 370, 374, 374, 405, 405], "q = (1/2, 0, 0)": [60, 60, 65, 66, 78, 80, 87, 88, 100, 106, 106, 108, 117, 125, 135, 145, 150, 159, 185, 187, 243, 245, 264, 267, 269, 271, 285, 290, 324, 328, 334, 337, 344, 345, 349, 351, 353, 356, 356, 358, 359, 361, 365, 368, 372, 380, 403, 407], "q = (1/2, 1/2, 1/2)": [67, 67, 71, 71, 81, 81, 85, 85, 96, 96, 99, 99, 115, 115, 120, 120, 166, 166, 177, 177, 262, 262, 264, 264, 276, 276, 284, 284, 329, 329, 336, 336, 344, 344, 347, 347, 351, 351, 355, 355, 364, 364, 372, 372, 388, 388, 392, 392], "q = (1/2, 1/2, 0)": [72, 74, 74, 75, 77, 80, 82, 87, 100, 105, 108, 109, 120, 122, 126, 134, 159, 168, 172, 172, 250, 250, 258, 264, 274, 277, 282, 292, 322, 323, 339, 340, 344, 346, 346, 349, 349, 351, 355, 358, 361, 366, 371, 372, 387, 389, 392, 397]}, "dispersion_cm-1": {"(ζ, 0, 0)": {"ζ = 0": [0, 0, 0, 65, 67, 72, 82, 101, 105, 106, 118, 120, 126, 131, 142, 144, 152, 162, 175, 193, 244, 255, 256, 259, 266, 277, 281, 290, 330, 333, 337, 340, 341, 343, 344, 349, 351, 351, 354, 354, 358, 359, 367, 368, 369, 372, 390, 414], "ζ = 1/4*": [38, 45, 63, 64, 67, 76, 87, 100, 102, 105, 108, 110, 119, 120, 139, 144, 145, 167, 181, 192, 245, 250, 258, 262, 271, 273, 283, 291, 328, 332, 338, 339, 342, 343, 348, 348, 352, 353, 355, 356, 358, 359, 367, 367, 375, 375, 397, 408], "ζ = 1/2": [60, 60, 65, 66, 78, 80, 87, 88, 100, 106, 106, 108, 117, 125, 135, 145, 150, 159, 185, 187, 243, 245, 264, 267, 269, 271, 285, 290, 324, 328, 334, 337, 344, 345, 349, 351, 353, 356, 356, 358, 359, 361, 365, 368, 372, 380, 403, 407]}, "(0, ζ, 0)": {"ζ = 0": [0, 0, 0, 65, 67, 72, 82, 101, 105, 106, 118, 120, 129, 132, 141, 145, 152, 162, 175, 193, 244, 255, 257, 259, 264, 275, 279, 294, 332, 332, 338, 339, 341, 343, 345, 345, 349, 352, 353, 354, 354, 359, 364, 368, 368, 374, 390, 414], "ζ = 1/4*": [29, 31, 55, 64, 68, 76, 79, 98, 100, 107, 114, 118, 121, 125, 137, 145, 153, 159, 179, 189, 245, 252, 259, 264, 266, 276, 279, 292, 329, 335, 337, 339, 342, 343, 344, 347, 349, 349, 353, 355, 355, 361, 364, 366, 368, 376, 394, 411], "ζ = 1/2": [51, 53, 55, 56, 64, 69, 96, 97, 100, 103, 110, 112, 122, 129, 140, 142, 150, 152, 181, 183, 248, 248, 261, 266, 271, 274, 284, 287, 327, 331, 337, 339, 342, 342, 345, 346, 349, 349, 354, 356, 359, 359, 365, 366, 368, 377, 400, 407]}, "(0, 0, ζ)": {"ζ = 0": [0, 0, 0, 65, 67, 72, 82, 101, 105, 107, 118, 121, 126, 131, 141, 142, 153, 162, 175, 193, 244, 255, 256, 261, 268, 277, 277, 290, 330, 333, 337, 339, 342, 343, 343, 349, 351, 351, 352, 354, 358, 359, 366, 367, 368, 369, 390, 421], "ζ = 1/4*": [26, 27, 44, 64, 66, 74, 89, 101, 107, 107, 118, 118, 126, 132, 142, 148, 153, 158, 172, 187, 242, 249, 258, 260, 266, 273, 283, 289, 330, 330, 338, 338, 342, 342, 345, 349, 351, 351, 354, 354, 358, 360, 365, 365, 367, 369, 397, 418], "ζ = 1/2": [49, 49, 51, 51, 72, 72, 102, 102, 110, 110, 114, 114, 132, 132, 148, 148, 156, 156, 174, 174, 242, 242, 260, 260, 266, 266, 288, 288, 328, 328, 338, 338, 341, 341, 347, 347, 351, 351, 356, 356, 360, 360, 364, 364, 367, 367, 410, 410]}}, "density_of_states": {"bin_width_cm-1": 25, "percent_of_modes": [0, 2, 8, 8, 10, 6, 4, 3, 0, 3, 9, 5, 1, 17, 17, 5, 2]}, "mean_frequency_cm-1": 239, "mean_frequency_by_element_cm-1": {"Li": 329, "Zn": 144, "Sn": 147, "S": 240}, "debye_temperature_of_the_mean_frequency_K": 458, "widest_gap_cm-1": 43, "branch_groups": [{"branches": 20, "range_cm-1": [0, 198], "kinetic_energy_percent": {"S": 48, "Sn": 23, "Zn": 22}}, {"branches": 8, "range_cm-1": [241, 294], "kinetic_energy_percent": {"S": 71, "Zn": 19}}, {"branches": 20, "range_cm-1": [322, 421], "kinetic_energy_percent": {"Li": 50, "S": 43}}], "zero_point_energy_meV_per_atom": 44.4, "vibrational_free_energy_meV_per_atom": {"50 K": 44, "100 K": 41, "200 K": 27, "298 K": 3, "600 K": -111, "1000 K": -319}, "vibrational_entropy_J_per_K_mol_atoms": {"50 K": 2.8, "100 K": 8.4, "200 K": 19.1, "298 K": 27.3, "600 K": 43.6, "1000 K": 56.1}, "isochoric_heat_capacity_J_per_K_mol_atoms": {"50 K": 5.3, "100 K": 11.4, "200 K": 19.1, "298 K": 21.9, "600 K": 24.1, "1000 K": 24.6}, "isochoric_specific_heat_at_298_K_J_per_g_K": 0.537, "mean_on_site_force_constant_N_per_m": {"Li": 47, "Zn": 107, "Sn": 242, "S": 130}, "rms_displacement_along_one_axis_at_298_K_Å": {"Li": 0.143, "Zn": 0.116, "Sn": 0.1, "S": 0.111}, "rms_displacement_along_one_axis_at_0_K_Å": {"Li": 0.093, "Zn": 0.05, "Sn": 0.039, "S": 0.055}, "rms_displacement_by_axis_at_298_K_Å": {"Li": {"a": 0.146, "b": 0.143, "c": 0.142}, "Zn": {"a": 0.116, "b": 0.114, "c": 0.119}, "Sn": {"a": 0.099, "b": 0.099, "c": 0.101}, "S": {"a": 0.109, "b": 0.112, "c": 0.11}}}, "ground_state": {"method": "r²SCAN", "program": "dft", "energy_above_hull_meV_per_atom": 0, "magnetic_order": "none"}, "notes_on_the_results": {"notes": ["For the interpolation, each force constant, apart from the dipoles' part, which is summed by Ewald's method, is shared among its pair's periodic images, with weights that fall as the seventh power of their distance, and the shares are then adjusted to meet Born and Huang's conditions of rotational invariance and zero stress. That leaves the modes at the superlattice's own wavevectors as they were calculated.", "The zone's boundary is listed only where a wave doubles the cell. The softest mode there has 40% of its kinetic energy on Sn, 33% on S and 24% on Zn.", "The dispersion's lines are in the reciprocal axes of the conventional cell, and run from Γ up to the wave that doubles the primitive cell. A point with * is interpolated, which is least sure for the lowest branches, and can make a real mode imaginary, or an imaginary one real. At ζ = 0 the longitudinal modes have their shift for that direction."]}, "run_times": {"this_property": ["r²SCAN single point (16 atoms, 64 k-points): 56 s on 4 vCPUs (Intel Xeon).", "r²SCAN single point, 216 runs: from 6 s (16 atoms, 64 k-points) to 52 s (32 atoms, 32 k-points) on 16 vCPUs, summing to 83 min.", "r²SCAN DFPT permittivity and Born charges with their ground state (16 atoms, 48 k-points, further k-points of its own for the field's response): 16 s on 16 vCPUs (AMD EPYC).", "phonopy, phonon spectrum and thermal properties from given force constants (16 atoms): 4 s on 4 vCPUs (AMD EPYC).", "phonopy, phonon spectrum and thermal properties from given force constants (16 atoms): 25 s on 1 vCPU (Intel Xeon).", "phonopy, phonon density of states from given force constants (16 atoms): 7 s on 1 vCPU (Intel Xeon).", "phonopy, phonon dispersion from given force constants (16 atoms): 1 s on 1 vCPU (Intel Xeon).", "Together these used 22 vCPU-hours."]}}